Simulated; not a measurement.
{"material": "amorphous Si₆₂Sr₃₈ oxynitride with 37% N", "family": "silicate glasses and oxynitrides", "design": {"base": "Si", "second": "Sr", "second_percent": 38, "third": null, "third_percent": 0, "fourth": null, "fourth_percent": 0, "nitrogen": 37}, "nominal_atomic_percent": {"N": 21.37, "O": 36.39, "Si": 26.19, "Sr": 16.05}, "method": "One cell of this glass, which learned potentials quenched from the melt and DFT then relaxed. One cell's values scatter about the glass's. Springs kept the hot anions from pairing. So fast a quench leaves more disorder than a real glass has, and the composition may really crystallise or unmix. VASP then calculated the cells in r²SCAN+rVV10 at one k-point, without spin. A cell counts as relaxed if no force is over 0.15 eV/Å. A learned potential proposes how the ions follow a strain or a field, and directions in which it slides are pinned. That can leave one cell's modulus a fifth too high. The moduli are Voigt's averages, an upper bound. Neighbours are counted within 1.32 times the cation's usual distance to its three nearest anions, and their means are over the cations. The mean bond length averages each kind of bond's median. The formation energy is from the elements' crystals and molecules, whose runs had their own cutoff and k-meshes, with no correction. The electrons' responses are plain r²SCAN's. The spectrum is of independent electrons on a finer mesh, with the empty bands raised by HSE06's shift. Tauc's line is fitted where α is 30,000 to 200,000 per cm, and no gap is given where it ends well below the cells' lowest transitions. The index is at 633 nm, from ε∞ in a finite field, with that spectrum's dispersion.", "check_against_measurements": {"summary": "Against measurements on dense films and bulk glasses of oxides and oxynitrides, this method's mean error, and its root-mean-square error in a change, were: density 1% low and 5% (45 cases); Young's modulus 18% low and 21% (29 cases); index 1% high and 3% (34 cases); dielectric constant κ 3% low and 37% (76 cases); Tauc gap 13% low and 23% (31 cases, and 1 with no value). Over amorphous materials of all sorts, they were 1% high and 2% for 50 bond lengths, and 1% high and 13% for 53 coordination numbers. No formation energy or thermal conductivity was compared.", "properties": {"density": {"bar": "met", "least_change_taken_as_resolved": "12%"}, "Young's modulus": {"bar": "missed, with an error in a change of 21% (23% among films), against a bar of 11% and 64% for predicting no change", "least_change_taken_as_resolved": "26%"}, "refractive index": {"bar": "missed, with an error in a change of 4.1% among films, against a bar of 3.5% and 19% for predicting no change", "least_change_taken_as_resolved": "7%"}, "dielectric constant κ": {"bar": "missed, with an error in a change of 37% (45% among films), against a bar of 15% and 90% for predicting no change", "least_change_taken_as_resolved": "57%"}, "Tauc gap": {"bar": "missed, with an error in a change of 23%, against a bar of 9% and 39% for predicting no change", "least_change_taken_as_resolved": "26%"}, "mean bond length": {"bar": "missed, with an error in a change of 2.7% among films, against a bar of 2% and 22% for predicting no change", "least_change_taken_as_resolved": "4%"}, "mean coordination number": {"bar": "missed, with an error in a change of 13% (15% among films), against a bar of 10% and 69% for predicting no change", "least_change_taken_as_resolved": "17%"}}}, "atoms_in_the_cell": {"N": 22, "O": 37, "Si": 27, "Sr": 16}, "density_g_per_cm3": 3.61, "youngs_modulus_gpa": 77.106, "mean_coordination": 5.209, "mean_bond_length_angstrom": 2.193, "formation_energy_ev_per_atom": -2.415, "static_dielectric_constant": 11.104, "refractive_index": 1.787, "tauc_gap_ev": 5.152, "bulk_modulus_gpa": 63.787, "shear_modulus_gpa": 29.69, "electronic_dielectric_constant": 3.121, "hse06_gap_between_levels_at_gamma_ev": 4.552, "failures": [], "structure_from_the_learned_potential": {"cubic_cell_side_angstrom": 11.207, "positions_angstrom": {"N": [[8.683, 8.255, 6.308], [6.639, 3.215, 4.432], [1.398, 5.856, 9.181], [0.873, 5.94, 3.262], [10.264, 4.752, 1.508], [3.202, 7.226, 10.277], [10.53, 7.034, 7.836], [2.083, 11.158, 4.277], [8.078, 10.735, 5.01], [10.531, 10.556, 5.2], [3.419, 7.06, 7.349], [9.344, 2.094, 4.881], [7.692, 3.996, 1.695], [1.36, 1.488, 1.954], [4.192, 1.531, 8.884], [11.152, 2.053, 10.432], [1.244, 8.397, 4.841], [1.495, 2.603, 5.145], [8.404, 6.745, 2.123], [0.511, 4.678, 6.734], [8.711, 0.526, 0.012], [11.142, 10.931, 0.257]], "O": [[9.48, 0.427, 2.727], [5.754, 0.428, 4.575], [3.279, 4.444, 6.241], [9.972, 0.219, 8.685], [3.479, 0.966, 6.346], [2.903, 10.376, 1.701], [2.574, 7.777, 2.387], [4.979, 9.14, 9.551], [8.368, 3.927, 6.568], [7.042, 8.896, 2.919], [3.242, 6.59, 4.608], [8.922, 4.659, 4.035], [2.433, 1.07, 10.799], [1.659, 4.547, 0.987], [4.06, 4.898, 9.001], [7.394, 3.856, 9.06], [4.462, 9.193, 3.523], [7.968, 6.173, 7.899], [5.982, 6.937, 10.498], [5.089, 0.36, 11.126], [8.43, 8.512, 8.984], [0.52, 10.083, 2.737], [5.728, 2.115, 2.455], [1.954, 2.572, 7.717], [3.936, 2.17, 4.243], [5.423, 5.994, 5.885], [9.937, 4.548, 8.713], [9.491, 8.559, 3.853], [4.158, 2.924, 0.105], [0.803, 8.528, 9.882], [9.121, 9.344, 1.392], [2.001, 11.033, 8.079], [5.911, 9.865, 6.595], [0.596, 6.829, 0.523], [6.806, 1.125, 6.95], [4.619, 8.627, 0.94], [5.245, 4.765, 2.47]], "Si": [[8.953, 7.559, 7.786], [10.16, 0.603, 10.239], [9.355, 0.498, 4.404], [3.623, 8.978, 2.204], [0.928, 1.185, 0.331], [0.56, 5.547, 1.622], [1.46, 7.148, 10.371], [8.295, 3.404, 4.974], [1.805, 3.692, 6.393], [5.537, 1.925, 4.09], [3.82, 6.03, 6.06], [8.476, 8.326, 2.583], [4.099, 1.486, 10.584], [9.094, 9.392, 5.228], [8.822, 5.142, 2.28], [1.896, 7.178, 3.782], [6.413, 3.674, 2.664], [6.662, 11.117, 5.909], [4.774, 7.945, 10.631], [3.142, 6.224, 8.786], [2.637, 1.408, 4.996], [8.401, 4.623, 8.073], [0.069, 5.579, 8.084], [2.899, 1.16, 7.887], [1.739, 11.186, 2.564], [9.654, 10.911, 1.217], [0.707, 9.908, 4.364]], "Sr": [[5.759, 4.687, 10.894], [5.759, 6.953, 3.564], [10.418, 6.483, 5.14], [6.009, 7.68, 7.747], [3.58, 9.499, 5.805], [3.19, 3.526, 2.321], [9.559, 7.644, 10.921], [0.064, 9.518, 7.805], [2.728, 9.985, 10.195], [6.214, 10.833, 1.912], [5.451, 3.266, 7.356], [2.072, 3.603, 10.043], [10.558, 2.102, 7.213], [6.674, 10.977, 9.164], [11.082, 3.059, 3.288], [9.098, 3.26, 11.01]]}}, "structure_relaxed_by_dft": {"cubic_cell_side_angstrom": 11.207, "positions_angstrom": {"N": [[8.699, 8.247, 6.316], [6.641, 3.199, 4.424], [1.413, 5.853, 9.182], [0.891, 5.921, 3.258], [10.232, 4.833, 1.481], [3.222, 7.214, 10.279], [10.545, 7.026, 7.832], [2.077, 11.144, 4.282], [8.082, 10.739, 5.051], [10.538, 10.544, 5.201], [3.422, 7.056, 7.341], [9.364, 2.096, 4.872], [7.705, 3.968, 1.702], [1.356, 1.489, 1.961], [4.185, 1.537, 8.891], [11.14, 2.068, 10.456], [1.241, 8.376, 4.826], [1.487, 2.599, 5.132], [8.312, 6.742, 2.174], [0.514, 4.673, 6.725], [8.697, 0.508, 0.052], [11.146, 10.925, 0.256]], "O": [[9.461, 0.383, 2.737], [5.757, 0.407, 4.54], [3.288, 4.438, 6.224], [9.937, 0.263, 8.704], [3.483, 0.975, 6.343], [2.918, 10.379, 1.711], [2.584, 7.778, 2.375], [4.978, 9.148, 9.55], [8.375, 3.919, 6.561], [7.045, 8.962, 2.939], [3.253, 6.583, 4.6], [8.922, 4.653, 4.03], [2.427, 1.078, 10.798], [1.624, 4.524, 0.98], [4.072, 4.893, 8.983], [7.398, 3.857, 9.055], [4.452, 9.16, 3.563], [7.979, 6.17, 7.9], [6.002, 6.942, 10.489], [5.095, 0.381, 11.129], [8.468, 8.492, 9.013], [0.522, 10.07, 2.727], [5.715, 2.121, 2.44], [1.95, 2.576, 7.71], [3.921, 2.145, 4.21], [5.438, 5.988, 5.889], [9.947, 4.543, 8.704], [9.485, 8.546, 3.862], [4.132, 2.943, 0.114], [0.824, 8.53, 9.872], [9.134, 9.294, 1.379], [1.987, 11.046, 8.086], [5.907, 9.872, 6.608], [0.612, 6.845, 0.524], [6.759, 1.155, 6.918], [4.637, 8.628, 0.948], [5.258, 4.784, 2.463]], "Si": [[8.971, 7.554, 7.794], [10.136, 0.619, 10.268], [9.357, 0.488, 4.418], [3.645, 8.983, 2.216], [0.921, 1.182, 0.34], [0.558, 5.564, 1.616], [1.476, 7.15, 10.367], [8.292, 3.389, 4.967], [1.808, 3.69, 6.378], [5.528, 1.912, 4.078], [3.827, 6.028, 6.053], [8.457, 8.333, 2.6], [4.087, 1.502, 10.591], [9.099, 9.393, 5.239], [8.792, 5.151, 2.295], [1.91, 7.171, 3.771], [6.411, 3.674, 2.665], [6.646, 11.121, 5.892], [4.784, 7.95, 10.636], [3.151, 6.221, 8.781], [2.63, 1.399, 4.985], [8.409, 4.618, 8.06], [0.088, 5.577, 8.076], [2.9, 1.167, 7.884], [1.742, 11.186, 2.566], [9.673, 10.869, 1.226], [0.706, 9.892, 4.361]], "Sr": [[5.732, 4.689, 10.891], [5.784, 6.974, 3.568], [10.429, 6.486, 5.151], [6.025, 7.684, 7.76], [3.58, 9.485, 5.815], [3.188, 3.568, 2.336], [9.515, 7.522, 10.958], [0.018, 9.547, 7.848], [2.722, 9.988, 10.211], [6.357, 10.913, 1.829], [5.438, 3.287, 7.354], [2.054, 3.592, 10.042], [10.571, 2.099, 7.203], [6.617, 11.014, 9.133], [11.077, 3.087, 3.271], [9.101, 3.302, 10.988]]}}, "run_times": ["melt and quench on the learned potential PET-MAD-S 1.6 (with VASP's single points, to correct its pressure), 6 runs (102 to 104 atoms): 3,918 to 5,183 s each on 4 vCPUs (Intel Xeon).", "r²SCAN+rVV10 relaxation in VASP, 6 runs (102 to 104 atoms): 236 to 2,550 s each on 16 vCPUs (AMD EPYC, Intel Xeon).", "r²SCAN response to a field in VASP, 4 runs (102 to 104 atoms): 689 to 954 s each on 16 vCPUs (Intel Xeon).", "r²SCAN+rVV10 force constants in VASP, 4 runs (102 to 104 atoms): 433 to 852 s each on 16 vCPUs (AMD EPYC, Intel Xeon).", "r²SCAN+rVV10 elastic constants in VASP, 6 runs (102 to 104 atoms): 673 to 1,516 s each on 16 vCPUs (AMD EPYC, Intel Xeon).", "HSE06 levels in VASP, 4 runs (102 to 104 atoms): 178 to 289 s each on 16 vCPUs (AMD EPYC, Intel Xeon).", "r²SCAN optical spectrum in VASP, 4 runs (102 to 104 atoms): 451 to 1,114 s each on 16 vCPUs (AMD EPYC, Intel Xeon)."]}